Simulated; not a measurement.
{"formula": "Tb3Fe5O12", "space_group": "Ia-3d", "property": "magnetic order and moments", "units": {"net spin moment": "μB per formula unit", "spin moment of Fe": "μB"}, "notes": ["An atom's calculated moment is the spin within a sphere whose radius is about 0.4 of its shortest bond. That isn't what is measured: in an ionic crystal it leaves out part of the ion's spin, a tenth in one test. So no difference from a measured moment is worked out.", "The measured volume is a single paper's, mostly at room temperature, and other papers' can differ from it by 1 or 2%.", "A ground state's magnetic order is among collinear orders.", "A ground state's net spin moment is of the spins alone.", "A ground state's spin moment of Fe is of the spin within an atomic sphere.", "A hybrid's magnetic order is among a few collinear orders from r²SCAN's search.", "The starting structure is a measured one from the Crystallography Open Database, with 80 atoms in the primitive cell.", "Our PAW files hold the 4f electrons of Tb in the core, as those of a trivalent ion, so its 4f moments and levels are left out unless a method treats that shell by name.", "The ground states with a U are in r²SCAN+U (U = 2.5 eV on Fe) and PBE+U (U = 3.5 eV on Fe).", "Each ground state has the lowest of a few collinear magnetic orders, which needn't be the real crystal's.", "A method without structure_from relaxed the crystal itself. Its time sums all of its runs on this crystal, with any search of magnetic orders. A method with structure_from starts from that ground state, whose runs its time leaves out, and so does one with relaxed_again_from, which then relaxes the crystal by its own method. Runs on elements and free atoms, which many crystals share, are mostly left out too. Machines differ, so like runs' times can differ severalfold. K-points are counted before symmetry."], "caution": "Some of these results are doubtful; see the notes after them.", "calculated": {"the local density approximation": [{"method": "LDA", "program": "our DFT code", "notes": ["The ground state's runs didn't search the filling of the open d or f shell, so a state of lower energy, perhaps with a gap, may have been missed."], "values": {"magnetic order": "ferrimagnetic", "net spin moment": 5.0, "spin moment of Fe": 3.2}, "volume_above_measured_percent": -7.6, "vCPU_hours": 122, "longest_run": "Our DFT code, LDA relaxation (80 atoms, 4×4×4 k-mesh, spin-polarised, 7 steps): 41 min on 16 vCPUs (Intel Xeon)"}], "GGAs": [{"method": "AM05", "program": "VASP 6.6.1", "qualified_as": {"magnetic order": "undecided"}, "values": {"magnetic order": "ferrimagnetic", "net spin moment": 5.0, "spin moment of Fe": 3.44}, "volume_above_measured_percent": -3.6}, {"method": "BLYP", "program": "our DFT code", "qualified_as": {"magnetic order": "its energy against the other sort of order wasn't established"}, "caution": "Some of these results are doubtful; see the notes after them.", "values": {"magnetic order": "ferrimagnetic", "net spin moment": 5.0, "spin moment of Fe": 3.55}, "volume_above_measured_percent": 3.7, "vCPU_hours": 227, "longest_run": "Our DFT code, BLYP single point (160 atoms, 16 k-points, spin-polarised, light settings): 65 min on 16 vCPUs (Intel Xeon)"}, {"method": "PBE", "program": "our DFT code", "qualified_as": {"magnetic order": "its energy against the other sort of order wasn't established"}, "caution": "Some of these results are doubtful; see the notes after them.", "values": {"magnetic order": "ferrimagnetic", "net spin moment": 5.0, "spin moment of Fe": 3.54}, "volume_above_measured_percent": 0.3, "vCPU_hours": 242, "longest_run": "Our DFT code, PBE relaxation (80 atoms, 4×4×4 k-mesh, spin-polarised, 6 steps): 73 min on 32 vCPUs (AMD EPYC)"}, {"method": "PBEsol", "program": "our DFT code", "values": {"magnetic order": "ferrimagnetic", "net spin moment": 5.0, "spin moment of Fe": 3.43}, "volume_above_measured_percent": -4.0, "vCPU_hours": 292, "longest_run": "Our DFT code, PBEsol single point (160 atoms, 16 k-points, spin-polarised, light settings): 3.1 h on 16 vCPUs (Intel Xeon)"}, {"method": "revPBE", "program": "Our DFT code and perhaps", "qualified_as": {"magnetic order": "its energy against the other sort of order wasn't established"}, "caution": "Some of these results are doubtful; see the notes after them.", "values": {"magnetic order": "ferrimagnetic", "net spin moment": 5.0, "spin moment of Fe": 3.61}, "volume_above_measured_percent": 2.7, "vCPU_hours": 230, "longest_run": "Our DFT code, revPBE relaxation, unfinished (160 atoms, 16 k-points, spin-polarised): 5.0 h on 16 vCPUs (Intel Xeon)"}, {"method": "RPBE", "program": "our DFT code", "qualified_as": {"magnetic order": "its energy against the other sort of order wasn't established"}, "caution": "Some of these results are doubtful; see the notes after them.", "values": {"magnetic order": "ferrimagnetic", "net spin moment": 5.0, "spin moment of Fe": 3.63}, "volume_above_measured_percent": 3.6, "vCPU_hours": 217, "longest_run": "Our DFT code, RPBE relaxation (160 atoms, 16 k-points, spin-polarised, 12 steps): 2.5 h on 32 vCPUs (Intel Xeon)"}], "GGAs with dispersion forces": [{"method": "BEEF-vdW", "program": "VASP 6.6.1", "qualified_as": {"magnetic order": "undecided"}, "values": {"magnetic order": "ferrimagnetic", "net spin moment": 5.0, "spin moment of Fe": 3.65}, "volume_above_measured_percent": 2.0}, {"method": "optB86b-vdW", "program": "VASP 6.6.1", "qualified_as": {"magnetic order": "undecided"}, "caution": "Some of these results are doubtful; see the notes after them.", "values": {"magnetic order": "ferrimagnetic", "net spin moment": 5.0, "spin moment of Fe": 3.51}, "volume_above_measured_percent": -2.0}, {"method": "optB88-vdW", "program": "VASP 6.6.1", "qualified_as": {"magnetic order": "undecided"}, "caution": "Some of these results are doubtful; see the notes after them.", "values": {"magnetic order": "ferrimagnetic", "net spin moment": 5.0, "spin moment of Fe": 3.51}, "volume_above_measured_percent": -1.0}, {"method": "PBE+D3", "program": "our DFT code", "qualified_as": {"magnetic order": "its energy against the other sort of order wasn't established"}, "caution": "Some of these results are doubtful; see the notes after them.", "values": {"magnetic order": "ferrimagnetic", "net spin moment": 5.0, "spin moment of Fe": 3.52}, "volume_above_measured_percent": -1.5, "vCPU_hours": 285, "longest_run": "Our DFT code, PBE+D3 single point, with its SCF unconverged (160 atoms, 16 k-points, spin-polarised, light settings): 2.3 h on 16 vCPUs (Intel Xeon)"}, {"method": "rev-vdW-DF2", "program": "VASP 6.6.1", "qualified_as": {"magnetic order": "undecided"}, "caution": "Some of these results are doubtful; see the notes after them.", "values": {"magnetic order": "ferrimagnetic", "net spin moment": 5.0, "spin moment of Fe": 3.5}, "volume_above_measured_percent": -1.8}, {"method": "revPBE+D3", "program": "our DFT code", "qualified_as": {"magnetic order": "its energy against the other sort of order wasn't established"}, "caution": "Some of these results are doubtful; see the notes after them.", "values": {"magnetic order": "ferrimagnetic", "net spin moment": 5.0, "spin moment of Fe": 3.56}, "volume_above_measured_percent": -0.8, "vCPU_hours": 287, "longest_run": "Our DFT code, revPBE+D3 relaxation (80 atoms, 4×4×4 k-mesh, spin-polarised, 6 steps): 2.6 h on 32 vCPUs (Intel Xeon)"}, {"method": "rVV10", "program": "VASP 6.6.1", "qualified_as": {"magnetic order": "undecided"}, "caution": "Some of these results are doubtful; see the notes after them.", "values": {"magnetic order": "ferrimagnetic", "net spin moment": 5.0, "spin moment of Fe": 3.5}, "volume_above_measured_percent": 1.2}, {"method": "vdW-DF-cx", "program": "VASP 6.6.1", "qualified_as": {"magnetic order": "undecided"}, "caution": "Some of these results are doubtful; see the notes after them.", "values": {"magnetic order": "ferrimagnetic", "net spin moment": 5.0, "spin moment of Fe": 3.49}, "volume_above_measured_percent": -3.0}, {"method": "vdW-DF2", "program": "VASP 6.6.1", "qualified_as": {"magnetic order": "undecided"}, "values": {"magnetic order": "ferrimagnetic", "net spin moment": 5.0, "spin moment of Fe": 3.56}, "volume_above_measured_percent": 5.5}, {"method": "vdW-DF3-opt2", "program": "VASP 6.6.1", "qualified_as": {"magnetic order": "undecided"}, "caution": "Some of these results are doubtful; see the notes after them.", "values": {"magnetic order": "ferrimagnetic", "net spin moment": 5.0, "spin moment of Fe": 3.48}, "volume_above_measured_percent": -2.4}], "meta-GGAs": [{"method": "LAK", "program": "VASP 6.6.1", "qualified_as": {"magnetic order": "undecided"}, "values": {"magnetic order": "ferrimagnetic", "net spin moment": 5.0, "spin moment of Fe": 3.94}, "volume_above_measured_percent": 1.5}, {"method": "revTPSS", "program": "VASP 6.6.1", "qualified_as": {"magnetic order": "undecided"}, "values": {"magnetic order": "ferrimagnetic", "net spin moment": 5.0, "spin moment of Fe": 3.64}, "volume_above_measured_percent": -1.7}, {"method": "r²SCAN", "program": "our DFT code", "values": {"magnetic order": "ferrimagnetic", "net spin moment": 5.0, "spin moment of Fe": 3.83}, "volume_above_measured_percent": -1.4, "vCPU_hours": 28, "longest_run": "Our DFT code, r²SCAN single point (80 atoms, 3×3×3 k-mesh, spin-polarised, light settings): 3.8 min on 16 vCPUs (Intel Xeon)"}, {"method": "r²SCAN", "program": "VASP 6.6.1", "qualified_as": {"magnetic order": "undecided"}, "values": {"magnetic order": "ferrimagnetic", "net spin moment": 5.0, "spin moment of Fe": 3.83}, "volume_above_measured_percent": -1.5}, {"method": "r²SCAN+D3", "program": "our DFT code", "values": {"magnetic order": "ferrimagnetic", "net spin moment": 5.0, "spin moment of Fe": 3.83}, "volume_above_measured_percent": -2.2, "vCPU_hours": 25, "longest_run": "Our DFT code, r²SCAN+D3 single point (80 atoms, 3×3×3 k-mesh, spin-polarised, light settings): 5.6 min on 16 vCPUs (Intel Xeon)"}, {"method": "r²SCAN+D4", "program": "our DFT code", "values": {"magnetic order": "ferrimagnetic", "net spin moment": 5.0, "spin moment of Fe": 3.83}, "volume_above_measured_percent": -2.1, "vCPU_hours": 28, "longest_run": "Our DFT code, r²SCAN+D4 single point (80 atoms, 3×3×3 k-mesh, spin-polarised, light settings): 4.3 min on 16 vCPUs (Intel Xeon)"}, {"method": "r²SCAN+rVV10", "program": "our DFT code", "values": {"magnetic order": "ferrimagnetic", "net spin moment": 5.0, "spin moment of Fe": 3.82}, "volume_above_measured_percent": -2.4, "vCPU_hours": 23, "longest_run": "Our DFT code, r²SCAN+rVV10 single point (80 atoms, 3×3×3 k-mesh, spin-polarised, light settings): 2.9 min on 16 vCPUs (Intel Xeon)"}], "functionals with a Hubbard U": [{"method": "PBE+U", "program": "our DFT code", "values": {"magnetic order": "ferrimagnetic", "net spin moment": 5.0, "spin moment of Fe": 3.88}, "volume_above_measured_percent": 2.2, "vCPU_hours": 28, "longest_run": "Our DFT code, PBE+U single point (160 atoms, 4 k-points, spin-polarised, light settings): 4.6 min on 16 vCPUs (AMD EPYC)"}, {"method": "r²SCAN+U", "program": "our DFT code", "values": {"magnetic order": "ferrimagnetic", "net spin moment": 5.0, "spin moment of Fe": 3.98}, "volume_above_measured_percent": -0.5, "vCPU_hours": 14, "longest_run": "Our DFT code, r²SCAN+U single point (80 atoms, 2×2×2 k-mesh, spin-polarised, light settings): 2.4 min on 16 vCPUs (Intel Xeon)"}], "hybrid functionals": [{"method": "B3LYP", "program": "our DFT code", "qualified_as": {"magnetic order": "undecided"}, "values": {"magnetic order": "ferrimagnetic", "net spin moment": 5.0, "spin moment of Fe": 3.96}, "volume_above_measured_percent": 1.7, "vCPU_hours": 102, "longest_run": "Our DFT code, B3LYP relaxation (80 atoms, 2 k-points, spin-polarised, 5 steps): 44 min on 32 vCPUs (Intel Xeon)"}, {"method": "HSE06", "program": "our DFT code", "qualified_as": {"magnetic order": "undecided"}, "values": {"magnetic order": "ferrimagnetic", "net spin moment": 5.0, "spin moment of Fe": 4.02}, "volume_above_measured_percent": -0.9, "vCPU_hours": 79, "longest_run": "Our DFT code, HSE06 relaxation (80 atoms, 2 k-points, spin-polarised, 4 steps): 24 min on 32 vCPUs (AMD EPYC)"}, {"method": "HSE06+D3", "program": "our DFT code", "qualified_as": {"magnetic order": "undecided"}, "values": {"magnetic order": "ferrimagnetic", "net spin moment": 5.0, "spin moment of Fe": 4.01}, "volume_above_measured_percent": -2.8, "vCPU_hours": 100, "longest_run": "Our DFT code, HSE06+D3 relaxation (80 atoms, 2 k-points, spin-polarised, 4 steps): 42 min on 32 vCPUs (AMD EPYC)"}, {"method": "HSEsol", "program": "our DFT code", "qualified_as": {"magnetic order": "undecided"}, "values": {"magnetic order": "ferrimagnetic", "net spin moment": 5.0, "spin moment of Fe": 3.99}, "volume_above_measured_percent": -3.6, "vCPU_hours": 107, "longest_run": "Our DFT code, HSEsol relaxation (80 atoms, 2 k-points, spin-polarised, 6 steps): 59 min on 32 vCPUs (AMD EPYC)"}, {"method": "PBE0", "program": "our DFT code", "qualified_as": {"magnetic order": "undecided"}, "values": {"magnetic order": "ferrimagnetic", "net spin moment": 5.0, "spin moment of Fe": 4.03}, "volume_above_measured_percent": -1.0, "vCPU_hours": 95, "longest_run": "Our DFT code, PBE0 relaxation (80 atoms, 2 k-points, spin-polarised, 4 steps): 42 min on 32 vCPUs (Intel Xeon)"}, {"method": "r²SCAN0", "program": "our DFT code", "qualified_as": {"magnetic order": "undecided"}, "values": {"magnetic order": "ferrimagnetic", "net spin moment": 5.0, "spin moment of Fe": 4.11}, "volume_above_measured_percent": -2.0, "vCPU_hours": 76, "longest_run": "Our DFT code, r²SCAN0 relaxation (80 atoms, 2 k-points, spin-polarised, 4 steps): 25 min on 32 vCPUs (AMD EPYC)"}, {"method": "r²SCANh", "program": "our DFT code", "qualified_as": {"magnetic order": "undecided"}, "values": {"magnetic order": "ferrimagnetic", "net spin moment": 5.0, "spin moment of Fe": 3.97}, "volume_above_measured_percent": -1.6, "vCPU_hours": 71, "longest_run": "Our DFT code, r²SCANh single point (80 atoms, 2 k-points, spin-polarised): 17 min on 32 vCPUs (Intel Xeon)"}]}, "without_a_value": [{"methods": ["SCAN in VASP"], "why": "Our set-up doesn't run it."}, {"methods": ["OFR2 in VASP"], "why": "Our set-up doesn't run it."}], "notes_on_the_results": {"notes_on_several_methods": [{"methods": ["BLYP", "PBE", "revPBE", "RPBE", "optB86b-vdW", "optB88-vdW", "PBE+D3", "rev-vdW-DF2", "revPBE+D3", "rVV10", "vdW-DF-cx", "vdW-DF3-opt2"], "note": "Parallel spins stay a metal, where this order has a gap. They may have missed a filling of the orbitals that would give them one too, so the difference between the two may not be a coupling of the spins, and isn't counted as one."}]}}